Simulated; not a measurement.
{"formula": "CaPt3Al6", "space_group": "P2_1/m", "property": "relaxed structure and formation energy", "method": {"name": "r²SCAN", "program": "dft", "known_error": "On alloys and other crystals with few anions or none in our tests, it missed measured formation enthalpies by 0.05 eV per atom and volumes by 1.5% on average. Its competing phases and elements may have used any of our builds. Put on one zero, their energies agreed within 0.13 meV per atom in nine of ten, but about one magnetic run in fifty ended in another state."}, "notes": ["A learned potential took the relaxation's first steps, and DFT finished it. No distortion of lower symmetry was looked for, except any that an order of spins or orbitals brings, so the crystal may be unstable against one.", "The values with spin–orbit coupling rest on a further run, with no atom moved. All the others leave it out.", "The hull is built from a list of measured and predicted phases of these elements, in the same method. Most of those were relaxed by a learned potential and then loosely by DFT, which in a few left the potential's cell as it was.", "In our tests the cohesive energies of 22 transition metals missed by 0.4 eV per atom on average, and a compound carries its elements' errors in proportion.", "The states at the Fermi level are averaged over about 0.1 eV.", "A label such as Pt1 counts that element's sites, in the structure's order.", "The formation energy is relative to fcc Ca, fcc Pt and fcc Al.", "Our list of phases has no other structure of this formula, so none was compared."], "structure": {"cell": {"a": 8.397, "b": 4.27, "c": 9.788, "beta": 93.41}, "sites": [["Ca", "2e", 0.0467, 0.25, 0.3073], ["Pt", "2e", 0.1684, 0.25, 0.876], ["Pt", "2e", 0.3774, 0.25, 0.1533], ["Pt", "2e", 0.7212, 0.25, 0.4845], ["Al", "2e", 0.2081, 0.25, 0.624], ["Al", "2e", 0.4248, 0.25, 0.42], ["Al", "2e", 0.4681, 0.25, 0.9147], ["Al", "2e", 0.6834, 0.25, 0.2176], ["Al", "2e", 0.6992, 0.25, 0.7338], ["Al", "2e", 0.8852, 0.25, 0.979]], "relaxed_in": "r²SCAN", "before_relaxation": {"source": "a calculated one from the Alexandria database", "space_group": "P2_1/m", "cell": {"a": 8.363, "b": 4.296, "c": 9.893, "beta": 93.86}, "sites": [["Ca", "2e", 0.0465, 0.25, 0.3059], ["Pt", "2e", 0.1662, 0.25, 0.874], ["Pt", "2e", 0.3749, 0.25, 0.1522], ["Pt", "2e", 0.7227, 0.25, 0.4855], ["Al", "2e", 0.2051, 0.25, 0.6224], ["Al", "2e", 0.4239, 0.25, 0.419], ["Al", "2e", 0.47, 0.25, 0.9155], ["Al", "2e", 0.6825, 0.25, 0.2182], ["Al", "2e", 0.7001, 0.25, 0.734], ["Al", "2e", 0.8825, 0.25, 0.979]]}}, "values": {"formation_energy_eV_per_atom": -0.912, "energy_above_hull_meV_per_atom": 67, "cohesive_energy_eV_per_atom": 4.98, "band_gap_eV": 0.0, "states_at_fermi_level_per_eV_per_atom": 0.28, "unenhanced_sommerfeld_coefficient_mJ_per_K2_per_mol_of_atoms": 0.65, "density_g_per_cm3": 7.46, "volume_Å3_per_atom": 17.52, "magnetic_order": "none", "formation_energy_with_spin_orbit_eV_per_atom": -0.907, "band_gap_with_spin_orbit_eV": 0.0, "states_at_fermi_level_with_spin_orbit_per_eV_per_atom": 0.28, "dimensions_of_bonding": 3, "is_polar": false, "nearest_neighbours_Å": {"Pt–Al": 2.46, "Ca–Al": 3.06}, "neighbours": {"Ca": "10 Al at 3.06 to 3.60 Å and 6 Pt at 3.24 to 3.47 Å", "Pt1": "7 Al at 2.51 to 2.66 Å, 1 Pt at 3.14 Å and 2 Ca at 3.26 Å", "Pt2": "9 Al (7 at 2.50 to 2.62 and 2 at 3.28 Å), 1 Pt at 3.14 Å and 1 Ca at 3.24 Å", "Pt3": "7 Al at 2.46 to 2.66 Å and 3 Ca (1 at 3.32 and 2 at 3.47 Å)", "Al1": "3 Pt (2 at 2.47 and 1 at 2.51 Å), 3 Al (2 at 2.76 and 1 at 2.78 Å) and 3 Ca (2 at 3.12 and 1 at 3.31 Å)", "Al2 and Al4": "4 Pt at 2.53 to 2.66 Å, 6 Al at 2.76 to 3.02 Å and 1 Ca at 3.12 to 3.30 Å", "Al3": "4 Pt (1 at 2.50, 1 at 2.52 and 2 at 2.61 Å) and 5 Al (1 at 2.70, 2 at 2.74 and 2 at 2.77 Å)", "Al5": "3 Pt (1 at 2.46 and 2 at 2.51 Å), 4 Al (1 at 2.70 and 3 at 2.78 Å) and 2 Ca at 3.06 Å", "Al6": "5 Pt (2 at 2.62, 1 at 2.64 and 2 at 3.28 Å), 4 Al (1 at 2.78, 2 at 2.89 and 1 at 2.97 Å) and 3 Ca (1 at 3.41 and 2 at 3.60 Å) [1 more Al at 3.52 Å]"}, "lowest_mixture_of_other_formulas": [{"formula": "Ca2Pt3Al9", "space_group": "Cmcm", "share_of_atoms": 0.4, "formation_energy_eV_per_atom": -0.869}, {"formula": "CaPt3Al5", "space_group": "Pnma", "share_of_atoms": 0.386, "formation_energy_eV_per_atom": -1.036, "structure_is_by_analogy": true}, {"formula": "Pt2Al3", "space_group": "P-3m1", "share_of_atoms": 0.214, "formation_energy_eV_per_atom": -1.083, "structure_is_from": "the Materials Project"}], "energy_above_that_mixture_meV_per_atom": 67}, "notes_on_the_results": {"notes": ["No lower state came from starting with parallel spins.", "Its electrons could fill whole bands, but these overlap the next by at least 1.69 eV."]}, "run_times": {"relaxation_and_ground_state": ["The learned potential PET-MAD, first guess at the structure, which DFT may not use (20 atoms): 18 s on 4 vCPUs (AMD EPYC).", "r²SCAN single point (20 atoms, 36 k-points, spin-polarised): 37 s on 4 vCPUs (Intel Xeon).", "r²SCAN single point, 4 runs (20 atoms): from 4 s (96 k-points, light settings) to 11 s (270 k-points) on 16 vCPUs (AMD EPYC), summing to 33 s.", "r²SCAN relaxation (20 atoms, 120 k-points, 6 steps): 17 s on 16 vCPUs (AMD EPYC).", "r²SCAN single point with band energies (20 atoms, 140 k-points, bands at 195 k-points): 38 s on 16 vCPUs (Intel Xeon).", "r²SCAN single point with density of states (20 atoms, 72 k-points, 576-point k-mesh for the density of states): 10 s on 16 vCPUs (AMD EPYC).", "r²SCAN+SOC single point with density of states (20 atoms, 72 k-points, 576-point k-mesh for the density of states): 80 s on 16 vCPUs (Intel Xeon).", "Together these used 51 vCPU-minutes."]}}